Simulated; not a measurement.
{"material": "amorphous Al₂Ca₂O₅ on Si", "family": "amorphous insulators on silicon, germanium and other cubic channels", "design": {"channel": "Si", "host": "Al", "guest": "Ca", "share": 0.5, "nitrogen": 0}, "what": "one cell of amorphous Al₂Ca₂O₅", "formula": "Al26Ca26O65", "method": "Quenched from the melt with the learned potential PET-MAD, which also gave the vibrations, and relaxed with its cell in r²SCAN (our DFT code). The gap with vibrations is from one snapshot, so its difference from the gap at rest is noisy. A gap is at Γ. It passes over one filled level for every 20 anions, and up to as many empty ones that are spread over fewer than ten atoms. Our DFT code is version 0.2.0, and VASP is version 6.6.1, in our patched build r10. PET-MAD gives forces in two ways, as the gradient of its energy and by a quicker direct prediction, which needn't agree with it. This cell was quenched with the gradient, and the glasses in the method's own check against measurements with the direct forces. The optical permittivity is from r²SCAN in VASP.", "check_against_measurements": {"summary": "This method failed its check, against internal photoemission from one group on 12 channels and photoemission from seven groups on silicon. Between channels, a change in the insulator's conduction edge over the channel's valence edge was 0.68 eV off (root mean square), where 0.5 was allowed and predicting no change gives 0.70. A change of insulator was 0.69 eV off for electrons, against 0.64, and 0.87 for holes, against 0.92. Without silica, both were about twice as far off as predicting no change. Against internal photoemission, the conduction edges of insulators other than silica lay 0.5 eV too low on silicon, on average, and 0.5 eV too high on germanium. Barriers for holes were 0.7 eV too high on average, and Al₂O₃'s and HfO₂'s on silicon 0.9 to 2.3 eV too high. Nine of the alloy channels weren't compared, SiGe among them. The channel's gap, which the barrier for electrons subtracts, is unchecked, as are the density, the permittivity and the bonds.", "properties": {}}, "caveats": ["By our own rule, a cell is partly crystallised if its cations' strongest Bragg peak is over half a perfect crystal's. Glassy ones have 0.15 to 0.4 of it, and some lie between.", "The hybrid's gaps of these glasses can miss those of real films by about 2 eV either way. Silica's is 9.9 eV against a measured 8.9 (Afanas'ev and Stesmans, 2000)."], "quench_ps": 13.8, "partly_crystallised": false, "density_g_cm3": 2.931, "optical_permittivity_zz": 2.887, "gap_ev": {"r2scan": 3.865, "hse06": 4.886, "dielectric_dependent_pbe0": 6.507, "dielectric_dependent_pbe0_with_vibrations": 6.544}, "cations": {"Al": {"anions_around": 4.077, "median_bond_angstrom": 1.771}, "Ca": {"anions_around": 6.0, "median_bond_angstrom": 2.398}}, "largest_force_left_ev_angstrom": 0.039, "structure_from_learned_potential": {"lattice_angstrom": [[11.666, 0.0, 0.0], [0.0, 11.666, 0.0], [0.0, 0.0, 11.666]], "sites_fractional": [["O", 0.9667, 0.0593, 0.5378], ["O", 0.3277, 0.7426, 0.8376], ["O", 0.93, 0.2969, 0.212], ["O", 0.5132, 0.0908, 0.0618], ["O", 0.7689, 0.1656, 0.6239], ["O", 0.4632, 0.2775, 0.5803], ["O", 0.8907, 0.3889, 0.7963], ["Ca", 0.4698, 0.9344, 0.4152], ["Ca", 0.6223, 0.9497, 0.9983], ["Ca", 0.0197, 0.7318, 0.3088], ["O", 0.2934, 0.3995, 0.0393], ["O", 0.0457, 0.881, 0.4265], ["O", 0.7163, 0.0486, 0.8587], ["O", 0.7227, 0.5917, 0.4951], ["Al", 0.3363, 0.3863, 0.5869], ["O", 0.1055, 0.4267, 0.1701], ["Ca", 0.3889, 0.6566, 0.6643], ["Al", 0.6048, 0.6708, 0.8843], ["Ca", 0.0825, 0.3864, 0.727], ["Ca", 0.8382, 0.5179, 0.658], ["O", 0.2543, 0.5133, 0.6578], ["Ca", 0.0944, 0.4008, 0.4273], ["Ca", 0.2874, 0.9642, 0.8058], ["Al", 0.4882, 0.5864, 0.1735], ["Ca", 0.7452, 0.2473, 0.8105], ["Ca", 0.2914, 0.1605, 0.3368], ["Al", 0.0487, 0.1973, 0.2431], ["O", 0.2869, 0.3546, 0.4483], ["O", 0.5057, 0.5672, 0.8235], ["Al", 0.9816, 0.616, 0.9494], ["Al", 0.7987, 0.2794, 0.1329], ["Al", 0.9556, 0.4504, 0.1698], ["Ca", 0.138, 0.7429, 0.8137], ["O", 0.1629, 0.737, 0.6249], ["Ca", 0.1593, 0.1519, 0.5656], ["Ca", 0.7773, 0.6998, 0.149], ["Al", 0.1446, 0.5974, 0.5775], ["O", 0.2274, 0.729, 0.255], ["O", 0.6129, 0.628, 0.2482], ["O", 0.9364, 0.6551, 0.8082], ["Ca", 0.8387, 0.0305, 0.1632], ["O", 0.022, 0.5153, 0.5899], ["Al", 0.9339, 0.3616, 0.9339], ["O", 0.9869, 0.0661, 0.2664], ["O", 0.3388, 0.0686, 0.4967], ["Al", 0.5725, 0.3843, 0.5654], ["O", 0.3985, 0.6384, 0.0599], ["O", 0.2774, 0.1457, 0.9084], ["O", 0.7051, 0.1806, 0.1905], ["Ca", 0.324, 0.0642, 0.0839], ["Al", 0.3449, 0.2201, 0.7933], ["Al", 0.2347, 0.8635, 0.187], ["Al", 0.9564, 0.0002, 0.3986], ["O", 0.3218, 0.87, 0.0576], ["O", 0.2976, 0.9724, 0.2697], ["O", 0.924, 0.5544, 0.2687], ["O", 0.6409, 0.8191, 0.4434], ["Ca", 0.4581, 0.2952, 0.0348], ["O", 0.257, 0.2848, 0.6865], ["O", 0.9315, 0.4895, 0.0197], ["Al", 0.1637, 0.3324, 0.0638], ["Al", 0.2948, 0.6569, 0.3683], ["O", 0.4272, 0.3421, 0.8358], ["O", 0.8685, 0.8958, 0.7698], ["O", 0.5273, 0.4459, 0.1336], ["O", 0.5338, 0.7949, 0.9364], ["Al", 0.7096, 0.8925, 0.3185], ["Al", 0.8625, 0.015, 0.8585], ["Ca", 0.2259, 0.8872, 0.4971], ["O", 0.6343, 0.3559, 0.4309], ["O", 0.6306, 0.3728, 0.9353], ["O", 0.9398, 0.1232, 0.784], ["O", 0.3743, 0.7458, 0.4648], ["Ca", 0.2216, 0.5744, 0.1254], ["O", 0.7605, 0.4224, 0.1484], ["Al", 0.4455, 0.1254, 0.5893], ["O", 0.8238, 0.7684, 0.3369], ["Ca", 0.7467, 0.4908, 0.3351], ["O", 0.8532, 0.7568, 0.598], ["O", 0.7206, 0.8826, 0.1619], ["Ca", 0.5442, 0.6441, 0.4295], ["O", 0.9464, 0.7386, 0.0302], ["O", 0.0797, 0.32, 0.9359], ["O", 0.4631, 0.4935, 0.5554], ["Ca", 0.0816, 0.1182, 0.9263], ["O", 0.1527, 0.1928, 0.1277], ["Ca", 0.6917, 0.9878, 0.6697], ["O", 0.6961, 0.7119, 0.775], ["O", 0.592, 0.0099, 0.2986], ["Al", 0.6543, 0.4666, 0.0514], ["O", 0.4502, 0.2153, 0.2387], ["Al", 0.9185, 0.165, 0.6343], ["O", 0.1166, 0.9093, 0.9072], ["O", 0.6451, 0.3974, 0.697], ["O", 0.0896, 0.8751, 0.1521], ["O", 0.6726, 0.6062, 0.0028], ["O", 0.1336, 0.5968, 0.9427], ["O", 0.1161, 0.2213, 0.3711], ["Al", 0.5634, 0.1205, 0.2009], ["Al", 0.3911, 0.7649, 0.975], ["Ca", 0.4509, 0.3806, 0.3388], ["Al", 0.0219, 0.8722, 0.02], ["O", 0.1772, 0.9796, 0.6591], ["Al", 0.5539, 0.4237, 0.8143], ["O", 0.1744, 0.5928, 0.4291], ["O", 0.012, 0.2746, 0.5981], ["Ca", 0.009, 0.8904, 0.6245], ["O", 0.5661, 0.0502, 0.5443], ["O", 0.9238, 0.9903, 0.9949], ["Ca", 0.3156, 0.515, 0.8867], ["Ca", 0.6948, 0.1527, 0.4383], ["Al", 0.8351, 0.7523, 0.7498], ["O", 0.8058, 0.9973, 0.3741], ["O", 0.3918, 0.5672, 0.2932], ["Al", 0.7707, 0.7334, 0.4751], ["O", 0.418, 0.1011, 0.7347], ["O", 0.8487, 0.2525, 0.9949]]}, "structure_after_r2scan": {"lattice_angstrom": [[11.892, 0.093, -0.158], [0.093, 11.636, 0.382], [-0.158, 0.382, 11.413]], "sites_fractional": [["O", 0.9623, 0.0571, 0.5331], ["O", 0.3221, 0.7435, 0.8355], ["O", 0.9318, 0.3021, 0.2217], ["O", 0.518, 0.1057, 0.0561], ["O", 0.7692, 0.1613, 0.6216], ["O", 0.46, 0.2698, 0.5762], ["O", 0.8905, 0.3884, 0.7953], ["Ca", 0.4699, 0.9317, 0.4169], ["Ca", 0.6083, 0.9569, 0.9893], ["Ca", 0.0205, 0.7348, 0.3005], ["O", 0.2923, 0.3993, 0.043], ["O", 0.0407, 0.88, 0.4216], ["O", 0.7251, 0.0488, 0.8634], ["O", 0.7297, 0.5867, 0.4969], ["Al", 0.3353, 0.3824, 0.5826], ["O", 0.1094, 0.4248, 0.177], ["Ca", 0.3798, 0.6599, 0.6594], ["Al", 0.5986, 0.6824, 0.8749], ["Ca", 0.081, 0.3686, 0.7274], ["Ca", 0.8556, 0.5287, 0.6537], ["O", 0.2606, 0.5059, 0.6607], ["Ca", 0.0929, 0.3982, 0.4217], ["Ca", 0.2791, 0.9636, 0.8136], ["Al", 0.4914, 0.5896, 0.1765], ["Ca", 0.7494, 0.2491, 0.8092], ["Ca", 0.2885, 0.1635, 0.3346], ["Al", 0.0472, 0.1956, 0.2464], ["O", 0.2851, 0.3557, 0.4399], ["O", 0.5079, 0.5741, 0.8145], ["Al", 0.9868, 0.6188, 0.9579], ["Al", 0.7994, 0.2879, 0.1431], ["Al", 0.9621, 0.4526, 0.1775], ["Ca", 0.1377, 0.7472, 0.8075], ["O", 0.1682, 0.7278, 0.6187], ["Ca", 0.1554, 0.1431, 0.5681], ["Ca", 0.7715, 0.7067, 0.1462], ["Al", 0.151, 0.5897, 0.5758], ["O", 0.2351, 0.7277, 0.2495], ["O", 0.6153, 0.631, 0.2478], ["O", 0.9313, 0.6603, 0.8158], ["Ca", 0.8296, 0.0408, 0.1442], ["O", 0.0301, 0.512, 0.5915], ["Al", 0.933, 0.363, 0.939], ["O", 0.9759, 0.0696, 0.2558], ["O", 0.3368, 0.0625, 0.5008], ["Al", 0.5681, 0.3748, 0.567], ["O", 0.3975, 0.6397, 0.06], ["O", 0.2698, 0.1443, 0.9093], ["O", 0.7026, 0.1908, 0.1995], ["Ca", 0.3359, 0.0718, 0.0888], ["Al", 0.3456, 0.2178, 0.796], ["Al", 0.2419, 0.866, 0.1825], ["Al", 0.949, 0.0001, 0.3929], ["O", 0.3267, 0.8791, 0.0499], ["O", 0.3032, 0.9684, 0.2708], ["O", 0.9323, 0.5471, 0.2815], ["O", 0.6425, 0.8136, 0.438], ["Ca", 0.4613, 0.3058, 0.0384], ["O", 0.2559, 0.2772, 0.6806], ["O", 0.9344, 0.4881, 0.0227], ["Al", 0.1643, 0.3353, 0.0684], ["Al", 0.3017, 0.6532, 0.37], ["O", 0.424, 0.3437, 0.8338], ["O", 0.8688, 0.9004, 0.7611], ["O", 0.5293, 0.451, 0.1379], ["O", 0.5248, 0.8017, 0.9268], ["Al", 0.7069, 0.8956, 0.3125], ["Al", 0.8686, 0.0127, 0.8546], ["Ca", 0.2233, 0.885, 0.489], ["O", 0.6304, 0.3549, 0.4321], ["O", 0.6267, 0.379, 0.9414], ["O", 0.9455, 0.1257, 0.7848], ["O", 0.3782, 0.7422, 0.4652], ["Ca", 0.229, 0.5705, 0.1331], ["O", 0.7603, 0.4305, 0.1516], ["Al", 0.4422, 0.1176, 0.5934], ["O", 0.8241, 0.769, 0.3308], ["Ca", 0.7506, 0.4863, 0.3408], ["O", 0.8539, 0.7481, 0.5983], ["O", 0.7132, 0.8918, 0.1526], ["Ca", 0.5492, 0.6382, 0.4334], ["O", 0.9559, 0.7332, 0.0476], ["O", 0.0768, 0.3208, 0.9411], ["O", 0.4605, 0.4868, 0.5541], ["Ca", 0.0805, 0.116, 0.9435], ["O", 0.1558, 0.1935, 0.1374], ["Ca", 0.6887, 0.9816, 0.6803], ["O", 0.6878, 0.7455, 0.7716], ["O", 0.59, 0.0086, 0.2975], ["Al", 0.6514, 0.474, 0.0524], ["O", 0.4491, 0.213, 0.2372], ["Al", 0.9166, 0.1617, 0.6279], ["O", 0.1121, 0.9039, 0.9043], ["O", 0.6375, 0.3866, 0.7013], ["O", 0.0986, 0.8839, 0.1526], ["O", 0.6706, 0.6147, 0.9973], ["O", 0.135, 0.6005, 0.9486], ["O", 0.1159, 0.21, 0.3773], ["Al", 0.5662, 0.1268, 0.1994], ["Al", 0.3889, 0.7685, 0.9719], ["Ca", 0.4509, 0.3757, 0.339], ["Al", 0.0262, 0.868, 0.0229], ["O", 0.1734, 0.9628, 0.6559], ["Al", 0.5495, 0.4261, 0.8123], ["O", 0.1813, 0.5885, 0.426], ["O", 0.0081, 0.2722, 0.5891], ["Ca", 0.0072, 0.8815, 0.6173], ["O", 0.5614, 0.0444, 0.5493], ["O", 0.9284, 0.985, 0.9955], ["Ca", 0.3127, 0.5212, 0.8849], ["Ca", 0.6904, 0.1481, 0.4369], ["Al", 0.8301, 0.7579, 0.75], ["O", 0.8016, 0.9958, 0.3701], ["O", 0.3994, 0.5676, 0.2976], ["Al", 0.7719, 0.73, 0.471], ["O", 0.4159, 0.0957, 0.744], ["O", 0.8509, 0.2523, 0.0072]]}, "run_times": ["r²SCAN and HSE06 on the channel's crystal in our DFT code (8 atoms): 26 s on 16 vCPUs (Intel Xeon).", "melt and quench of the insulator on the channel with PET-MAD, 10 runs (230 atoms): 615 to 1,868 s each on 16 vCPUs (AMD EPYC, Intel Xeon).", "r²SCAN relaxation of the stack in our DFT code, 10 runs (230 atoms): 117 to 334 s each on 16 vCPUs (AMD EPYC, Intel Xeon).", "melt, quench and vibrations of the glass with PET-MAD, on its energy's gradient, 6 runs (117 atoms): 3,481 to 6,362 s each on 4 vCPUs (AMD EPYC).", "r²SCAN relaxation of the glass in our DFT code, 6 runs (117 atoms): 161 to 256 s each on 16 vCPUs (AMD EPYC, Intel Xeon).", "levels of the glass in our DFT code, once with HSE06 and twice with dielectric-dependent PBE0, 6 runs (117 atoms): 196 to 390 s each on 16 vCPUs (AMD EPYC, Intel Xeon)."]}